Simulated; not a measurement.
{"formula": "Sc2GaC", "space_group": "P6_3/mmc", "property": "relaxed structure and formation energy", "method": {"name": "r²SCAN", "program": "dft", "known_error": "On alloys and other crystals with few anions or none in our tests, it missed measured formation enthalpies by 0.05 eV per atom and volumes by 1.5% on average. Its competing phases and elements may have used any of our builds. Put on one zero, their energies agreed within 0.13 meV per atom in nine of ten, but about one magnetic run in fifty ended in another state."}, "notes": ["A learned potential took the relaxation's first steps, and DFT finished it. No distortion of lower symmetry was looked for, except any that an order of spins or orbitals brings, so the crystal may be unstable against one.", "The hull is built from a list of measured and predicted phases of these elements, in the same method. Most of those were relaxed by a learned potential and then loosely by DFT, which in a few left the potential's cell as it was.", "In our tests the cohesive energies of 22 transition metals missed by 0.4 eV per atom on average, and a compound carries its elements' errors in proportion.", "The states at the Fermi level are averaged over about 0.1 eV.", "Our list of phases has no other structure of this formula, so none was compared.", "The relaxed crystal is itself among the listed phases, one from the Materials Project."], "values": {"formation_energy_eV_per_atom": -0.624, "energy_above_hull_meV_per_atom": 70, "cohesive_energy_eV_per_atom": 5.25, "band_gap_eV": 0.0, "states_at_fermi_level_per_eV_per_atom": 0.56, "unenhanced_sommerfeld_coefficient_mJ_per_K2_per_mol_of_atoms": 1.33, "density_g_per_cm3": 4.13, "volume_Å3_per_atom": 17.24, "magnetic_order": "none", "dimensions_of_bonding": 3, "is_polar": false, "nearest_neighbours_Å": {"Sc–C": 2.27, "Sc–Ga": 3.08}, "neighbours": {"Sc": "3 C at 2.27 Å, 3 Ga at 3.08 Å and 9 Sc (3 at 3.12 and 6 at 3.30 Å)", "Ga": "6 Sc at 3.08 Å and 6 Ga at 3.30 Å [anticuboctahedron]", "C": "6 Sc at 2.27 Å [CSc₆ octahedron, angles 87 to 93°]"}, "lowest_mixture_of_other_formulas": [{"formula": "Sc3GaC", "space_group": "Pm-3m", "share_of_atoms": 0.536, "formation_energy_eV_per_atom": -0.786, "structure_is_from": "the Materials Project"}, {"formula": "Sc3C4", "space_group": "P4/mnc", "share_of_atoms": 0.25, "formation_energy_eV_per_atom": -0.554, "structure_is_from": "the Materials Project"}, {"formula": "ScGa2", "space_group": "Imma", "share_of_atoms": 0.214, "formation_energy_eV_per_atom": -0.624, "structure_is_from": "the Materials Project"}], "energy_above_that_mixture_meV_per_atom": 70}, "structure": {"cell": {"a": 3.298, "c": 14.641}, "sites": [["Sc", "4f", "1/3", "2/3", 0.5845], ["Ga", "2c", "1/3", "2/3", 0.25], ["C", "2a", 0, 0, 0]], "relaxed_in": "r²SCAN", "before_relaxation": {"source": "a calculated one from the Materials Project", "space_group": "P6_3/mmc", "cell": {"a": 3.309, "c": 14.697}, "sites": [["Sc", "4f", "1/3", "2/3", 0.5845], ["Ga", "2c", "1/3", "2/3", 0.25], ["C", "2a", 0, 0, 0]]}}, "notes_on_the_results": {"notes": ["Through its 3 C, Sc shares edges with 3 Sc, and corners with 9 Sc (Sc–C–Sc 93 to 180°). That count leaves out Ga.", "The formation energy is relative to hcp Sc (ferromagnetic in r²SCAN, unlike the real metal; the moments lower that metal by about 40 meV per Sc atom), α-Ga and graphite.", "Weak moments appear on a coarse mesh of k-points, but not on the finest."]}, "run_times": {"relaxation_and_ground_state": ["r²SCAN single point, 11 runs: from 4 s (8 atoms, 363 k-points, light settings) to 60 s (32 atoms, 108 k-points, spin-polarised, light settings) on 4 vCPUs, summing to 4.1 min.", "r²SCAN relaxation, 2 runs (8 atoms, spin-polarised, 6 steps): 26 s (363 k-points) and 3.3 min (900 k-points) on 4 vCPUs.", "r²SCAN single point with band energies (8 atoms, 432 k-points, bands at 150 k-points): 11 s on 4 vCPUs (Intel Xeon 6975P-C).", "Together these used 32 vCPU-minutes."]}}